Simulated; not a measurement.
{"formula": "MgRh5", "space_group": "Cmmm", "property": "Bader charges", "method": {"name": "r²SCAN, with Bader's analysis of the density", "program": "our DFT code", "known_error": "In our tests on over 100 crystals, our DFT code's and VASP's mean charges of an element differed by 0.01 e in the median, and by about 0.3 e at most, in perchlorates, where our DFT code's match a calculation with all the electrons."}, "notes": ["Sites are numbered by element in the order of the structure's list, and are given only where an element's atoms differ by 0.05 e or more.", "A Bader charge is not an oxidation state: in a salt it's usually smaller, and in an alloy it also counts how the atoms share the space.", "Our own script averages the atoms' charges, and gives any maximum of the density on a bond between two like atoms of a non-metal or metalloid to those atoms.", "Electrons between the atoms, as in an electride, count as an atom's unless the density has a maximum there."], "values": {"mean_charges_e": {"Mg": 1.61, "Rh": -0.32}, "charges_of_unlike_sites_e": {"Rh1": -0.56, "Rh2": -0.24, "Rh3": -0.29}, "mean_basin_volumes_Å3": {"Mg": 4.9, "Rh": 15.9}}, "structure": {"cell": {"a": 3.816, "b": 11.657, "c": 3.797}, "sites": [["Mg", "2a", 0, 0, 0], ["Rh", "2c", 0.5, 0, 0.5], ["Rh", "4i", 0, 0.3287, 0], ["Rh", "4j", 0, 0.1691, 0.5]], "relaxed_in": "r²SCAN", "starting_structure": "a calculated one from the Alexandria database"}, "ground_state": {"method": "r²SCAN", "program": "our DFT code", "energy_above_hull_meV_per_atom": 64, "magnetic_order": "none"}, "run_times": {"this_property": ["Our DFT code, r²SCAN single point with Bader charges (6 atoms, 972 k-points): 34 s on 4 vCPUs (Intel Xeon)."]}}